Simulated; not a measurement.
{"formula": "HfHSBr", "space_group": "R3m", "property": "one free layer's structure and bands, and the energy to peel it off the crystal", "method": {"name": "r²SCAN+rVV10", "program": "dft", "known_error": "In our tests its exfoliation energies lay within the wide scatter of measurements for three crystals and 35% under the one measurement for a fourth, the gaps of 11 monolayers were on average a fifth narrower than tunnelling spectra give on a substrate (which itself narrows them), and the ionisation energies of three dichalcogenides were within 0.15 eV of the usual values on a substrate, so that with the narrow gaps their affinities came out 0.4 to 0.6 eV too large, while wide-gap BN's ionisation energy was 1.5 eV too small."}, "notes": ["A layer's two faces differ, and the crystal's layers all point one way, so the free layer's energy includes that of the field across it, which the crystal lacks.", "Here k is in the reciprocal vectors of the layer's cell.", "The layer is polar, so its ionisation energies and affinities are for its lower face and then its upper one, by the heights in its structure.", "The layer's values leave out spin–orbit coupling, which can narrow a gap by several tenths of an eV, and move its edges, where they have Hf states.", "The shortest contact between the crystal's layers is S–Br.", "The layer was relaxed with about 14 Å of vacuum between its images, keeping its symmetry, and wasn't tested for distortions or unstable vibrations. Its cell is converged to about 0.3% by its stress, with any steps made between relaxations in fixed cells.", "The space group and the ground state are the bulk crystal's, as are the sizes of the errors in the later notes, though their warnings about the method hold for the layer too.", "The remaining notes are on the crystal's structure and ground state.", "The gap in r²SCAN+rVV10 is typically 20 to 30% too narrow, by our tests.", "With spin–orbit coupling a gap in r²SCAN+rVV10 is usually too narrow, so it needn't be nearer the real one than the gap without."], "caution": "Some of these results are doubtful; see the notes after them.", "values": {"exfoliation_energy_meV_per_Å2": 22.6, "exfoliation_energy_meV_per_atom": 60, "exfoliation_energy_from_a_better_stacking_meV_per_Å2": 23.1, "layer_band_gap_eV": 2.76, "layer_gap_is_direct": null, "layer_least_direct_gap_eV": 2.77, "layer_least_direct_gap_at": "a point near k = (0.08, 0.06)", "layer_ionisation_energy_eV": [6.95, 5.29], "layer_electron_affinity_eV": [4.19, 2.54], "layer_step_in_vacuum_level_eV": 1.65, "layer_magnetic_order": "none", "layer_thickness_between_outermost_nuclei_Å": 3.51, "layer_strain_when_freed_percent": 0.0, "layer_spacing_in_the_crystal_Å": 6.61, "shortest_contact_between_layers_Å": 3.72}, "structure": {"free_layer": {"layer_group_in_its_standard_setting": "p3m1", "cell": {"a": 3.514, "b": 3.514, "gamma": 120.0}, "columns": ["element", "x", "y", "height_Å"], "atoms": [["Hf", 0.3333, 0.6667, -0.225], ["H", 0.6667, 0.3333, -0.051], ["S", 0.0, 0.0, -1.756], ["Br", 0.0, 0.0, 1.756]], "relaxed_in": "r²SCAN+rVV10"}, "bulk_crystal": {"cell": {"a": 3.514, "c": 19.834}, "sites": [["Hf", "3a", 0, 0, 0], ["H", "3a", 0, 0, 0.3407], ["S", "3a", 0, 0, 0.5887], ["Br", "3a", 0, 0, 0.7649]], "relaxed_in": "r²SCAN+rVV10", "starting_structure": "a calculated one from the Alexandria database"}}, "ground_state": {"method": "r²SCAN+rVV10", "program": "dft", "energy_above_hull_meV_per_atom": 0, "magnetic_order": "none"}, "notes_on_the_results": {"notes": ["By an estimate from runs of rigid layers, whose atoms were then relaxed, the crystal would gain 0.5 meV/Å² by sliding its layers to another stacking.", "The layer's gap comes out indirect, with its valence top at a point near k = (0.08, 0.06) and its conduction bottom at a point 0.3 of the way from Γ to M, but by under 0.1 eV, too little for the method to settle.", "The layer's gap in HSE06 isn't given, since that is set up only for a layer with a gap of its own whose two faces' vacuum levels differ by under 0.5 eV.", "In the DFT code's r²SCAN+rVV10, with no dipole correction, the layer's gap is 2.64 eV with spin–orbit coupling and 2.78 eV without. Without the dipole correction, the field of the layer's images can move both these results, so neither can be set against the 2.76 eV that it has with that correction.", "The gap with spin–orbit coupling isn't given as a value, since its run lacks a dipole correction."]}, "run_times": {"this_property": ["r²SCAN+rVV10 single point, 7 runs (4 atoms): from 4 s (36 k-points, cell with vacuum) to 16 s (196 k-points) on 4 vCPUs (Intel Xeon), summing to 71 s.", "r²SCAN+rVV10 relaxation in a fixed cell, 3 runs (4 atoms, 4 steps): from 12 s (49 k-points, cell with vacuum) to 17 s (196 k-points) on 4 vCPUs (Intel Xeon), summing to 42 s.", "r²SCAN+rVV10 single point with band energies, 6 runs (4 atoms, 49 k-points, cell with vacuum): from 7 s (bands at 11 k-points) to 19 s (bands at 39 k-points) on 4 vCPUs (Intel Xeon), summing to 67 s.", "r²SCAN+rVV10+SOC single point with band energies (4 atoms, 36 k-points, bands at 13 k-points, cell with vacuum): 14 s on 4 vCPUs (Intel Xeon).", "r²SCAN+rVV10+SOC single point with band energies (4 atoms, 36 k-points, with a search for the band edges over many further k-points, cell with vacuum): 10 s on 16 vCPUs (AMD EPYC).", "Together these used 16 vCPU-minutes."]}}